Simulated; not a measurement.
{"formula": "Fe2TiO5", "space_group": "C2/c", "property": "electronic permittivity and Born charges", "method": {"name": "HSE06 perturbation theory, with the ions held, on the structure from r²SCAN+U (U = 2.5 eV on Fe and 1.4 eV on Ti), in its magnetic order", "program": "dft", "known_error": "In our tests of HSE06 on 15 magnetic insulators, beside four in which it gave no value or didn't finish, the electronic permittivity was typically 6% from the measured one, and no crystal's mean error was much over 10%, except in two compounds of Eu, whose values were 20 and 51% too high."}, "notes": ["The indices and the reflectance, at normal incidence, hold well below the gap and above the vibrations, and the polarisability is by Clausius and Mossotti's relation. A single permittivity is a mean over directions, and the single index and the reflectance follow from the mean electronic permittivity. The principal indices are listed lowest first, and the birefringence is their spread.", "Tensors have x along a and y in the plane of a and b, and a Born tensor is that of the atom at its site's listed position, with a row for each direction of the field. An element's sites are numbered in the structure's order.", "The structure's stability wasn't tested in HSE06.", "The remaining notes are on the crystal's structure and ground state.", "A real form can lie above another if it is made at high pressure or temperature. DFT can also misrank two forms, as r²SCAN puts rutile above anatase, and hcp Co above bcc.", "In our tests on oxides, the gap in r²SCAN with a U missed measured ones by 0.5 eV on average, and was about as often too wide as too narrow.", "r²SCAN+U can choose the wrong magnetic order, or give one to a crystal that really has none."], "values": {"electronic_permittivity": 5.81, "refractive_index": 2.41, "principal_refractive_indices": [2.342, 2.417, 2.471], "birefringence": 0.129, "reflectance_below_the_gap": 0.171, "electronic_polarisability_Å3_per_formula_unit": 12.3, "electronic_permittivity_tensor": [[5.72, 0, 0.17], [0, 6.11, 0], [0.17, 0, 5.61]], "born_charges_e": [{"site": "Fe", "mean": 3.88, "tensor": [[3.94, 0.38, 0.16], [0.18, 4.06, -0.13], [0.04, 0.06, 3.64]]}, {"site": "Ti", "mean": 6.14, "tensor": [[5.53, 0.53, 0.16], [-0.01, 6.73, -0.19], [0.51, 0.15, 6.16]]}, {"site": "O1", "mean": -2.96, "tensor": [[-2.2, 0, 1.09], [0, -2.99, 0], [1.03, 0, -3.7]]}, {"site": "O2", "mean": -2.75, "tensor": [[-2.24, -0.85, 0.38], [-0.74, -3.21, 0.19], [0.4, 0.42, -2.81]]}, {"site": "O3", "mean": -2.71, "tensor": [[-3.37, 0.19, -1.17], [0.3, -2.71, -0.36], [-1.21, -0.47, -2.06]]}]}, "measured": ["Measured on Fe2TiO5 (pseudobrookite, Cmcm): refractive index 2.39 (at 589 nm)."], "structure": {"cell": {"a": 10.143, "b": 5.028, "c": 7.053, "beta": 111.07}, "sites": [["Fe", "8f", 0.1353, 0.4954, 0.2282], ["Ti", "4a", 0, 0, 0], ["O", "4e", 0, 0.8135, 0.25], ["O", "8f", 0.0823, 0.3333, 0.4505], ["O", "8f", 0.1849, 0.1523, 0.1503]], "relaxed_in": "r²SCAN+U (U = 2.5 eV on Fe and 1.4 eV on Ti)", "starting_structure": "a calculated one from the Materials Project"}, "ground_state": {"method": "r²SCAN+U", "program": "dft", "energy_above_hull_meV_per_atom": 32, "magnetic_order": "antiferromagnetic"}, "notes_on_the_results": {"notes": ["The remaining notes are on the crystal's structure and ground state.", "Another structure of this formula, one from the Materials Project in space group Cmc2_1, lies 13 meV per atom below the crystal."]}, "run_times": {"this_property": ["HSE06 single point (32 atoms, 12 k-points, spin-polarised): 50 s on 16 vCPUs (AMD EPYC).", "HSE06 DFPT permittivity and Born charges with their ground state (32 atoms, 12 k-points, spin-polarised): 12 min on 32 vCPUs (AMD EPYC).", "Together these used 6.8 vCPU-hours."]}}